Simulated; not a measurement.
{"formula": "GeOSe", "space_group": "I2_12_12_1", "property": "effective masses", "method": {"name": "r²SCAN without spin–orbit coupling or phonons, as the bare bands' conductivity masses, averaged over each edge's carriers at 300 K", "program": "The DFT code and BoltzTraP2 26.3.1", "known_error": "In our tests against HSE06 with spin–orbit coupling, r²SCAN's mean masses were 8% off for the electrons of 12 semiconductors and 13% off for the holes of nine, which were mostly too light."}, "notes": ["A carrier's mass is the harmonic mean over directions.", "The distance to the next band is the least at one k-point, among the states within 0.1 eV of the edge.", "Coordinates of k are in the reciprocal axes of the conventional cell.", "The remaining notes are on the crystal's structure and ground state.", "The gap in r²SCAN is typically 20 to 30% too narrow, by our tests."], "values": {"electron_mass_mₑ": 0.38, "electron_masses_by_direction_mₑ": {"along a": 0.32, "along b": 0.4, "along c": 0.44}, "electron_density_of_states_mass_mₑ": 0.37, "effective_density_of_conduction_states_at_300_K_per_cm3": 5.6e+18, "conduction_bottom_at": "Γ", "distance_to_the_next_conduction_band_eV": 1.83, "hole_mass_mₑ": 1.1, "hole_masses_by_direction_mₑ": {"along b": 0.88, "along c": 1.1, "along a": 1.3}, "hole_density_of_states_mass_mₑ": 1.0, "effective_density_of_valence_states_at_300_K_per_cm3": 2.6e+19, "valence_top_at": "zone-boundary point k = (0, 0, 1)", "distance_to_the_next_valence_band_eV": 1.47}, "structure": {"cell": {"a": 4.954, "b": 6.186, "c": 8.717}, "sites": [["Ge", "4c", 0, 0.25, 0.1164], ["O", "4b", 0.25, 0.3751, 0], ["Se", "4a", 0.2657, 0, 0.25]], "relaxed_in": "r²SCAN", "starting_structure": "a calculated one from the Alexandria database"}, "ground_state": {"method": "r²SCAN", "program": "dft", "energy_above_hull_meV_per_atom": 123, "magnetic_order": "none"}, "notes_on_the_results": {"notes": ["The remaining notes are on the crystal's structure and ground state.", "Another structure of this formula, one from Alexandria in space group P2_1/c, whose strongest bonds, judged by their lengths, form layers, lies 50 meV per atom below the crystal."]}, "run_times": {"this_property": ["r²SCAN single point with band energies, 4 runs (6 atoms, 72 k-points): from 7 s (bands at 35 k-points) to 22 s (bands at 263 k-points) on 4 vCPUs (Intel Xeon), summing to 51 s.", "r²SCAN single point with band energies, 2 runs (6 atoms, 72 k-points, bands at 320 k-points): 4 to 13 s each on 16 vCPUs.", "BoltzTraP2, band interpolation and Boltzmann transport (6 atoms, 2 bands, 509 irreducible k-points): 25 s on 4 vCPUs (AMD EPYC).", "Together these used 9.6 vCPU-minutes."]}}